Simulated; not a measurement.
{"material": "amorphous Al₂O₃", "defect": "Fe in place of Al", "method": "These results are calculated by density functional theory, in the hybrid HSE06 unless a key names another functional. The film is modelled by 6 periodic cells, with no surface, which were chosen from 8 for a low energy and a wide gap. First the learned potential PET-MAD-S 1.6 quenched them from the melt at about 60 K/ps, with springs to keep hot anions from pairing. r²SCAN then aged each by keeping whichever of over 100 local disturbances lowered it, and r²SCAN+rVV10 relaxed it to zero stress. Plain r²SCAN then relaxed its atoms once more. Each site is a random Al atom of a cell. The film only relaxes about the defect, and isn't melted or annealed with it, so an impurity that was there during growth may be bonded otherwise. Our plane-wave PAW DFT code relaxed each charge at fixed volume and spin, first in r²SCAN (500 eV) from distorted starts and from the neighbouring charges' structures, and then in HSE06 (450 eV) from the best of those, at the k-point (¼, ¼, ¼), with Γ too for the band edges. Spin–orbit coupling and zero-point motion are left out. Charged cells have Kumagai and Oba's correction, and vertical levels that of Gake et al., both in our own code, with the film's dielectric constants from perturbation theory in r²SCAN, at Γ in one to three of its cells.", "known_error": "In our tests, mostly on vacancies, H and main-group guests in oxides and nitrides, a site's thermodynamic level in HSE06 moved by 0.05 eV in VASP at the same structures (root mean square), by 0.2 in a cell four times as large, and by 0.2 with 60% more starts, which moved a mean of six sites by 0.1. Most hardly moved, and a few by 1 eV or more. Those starts moved HSE06's vertical levels by 0.4 eV, and formation energies in both HSE06 and r²SCAN by 0.2, apart from two sites in Si₃N₄. Where we compared them, HSE06's gaps of such cells lay from about 1.5 eV under measured ones (SiO₂ and AlN) to about 1 over (Nb₂O₅), so whether a level near an edge is in a real film's gap isn't settled.", "check_against_measurements": "In HSE06, eleven vertical levels in amorphous oxides were 0.9 eV from measured absorption, photoemission and detrapping energies (root mean square), which misses our bar of 0.6, though an absorption also has the attraction that these leave out. The error in a change was 1.2 eV, against 2.1 for predicting none. HSE06's thermodynamic levels in two silicate glasses failed against redox potentials in melts: under 80% of pairs were in order, and changes were worse than predicting none. A melt compensates each charge and these cells don't, and the errors follow the defect's charge, by about 1 eV for each unit.", "definitions": "A level is the Fermi level at which two relaxed charges are equal in energy, whatever barrier lies between them. A vertical level keeps the atoms of its first charge, and has no attraction between electron and hole. Each method's edges are its own highest filled and lowest empty levels of the same cell with nothing added. They can be tail states, and they and the film's own traps can lie on the miscoordinated atoms that a fast quench leaves. U is the level at which a charge gains an electron less that at which it loses one. It is given only at sites where every carrier is on or beside the defect, and the spin on the Fe changes in both steps with no bond between anions made or broken, so its mean needn't be the difference of the mean levels. A carrier counts as spread if under about half of it lies in a sphere of 15 atoms' volume. So small a cell can't hold a shallow, hydrogen-like state. A state with no unpaired electron is spin-restricted. Each method has its own state of each charge, which is the lowest that it found, except that one with a spread carrier has to be 0.7 eV lower to count, and one with a carrier trapped elsewhere 0.5 eV. Charges that weren't tried can be lower, as the film itself can trap further carriers. A bond is any contact within 0.45 Å of the covalent radii's sum that no third atom bridges at over 80°. Formation energies have the Fermi level at the method's own valence edge, and exchange atoms with bcc Fe and fcc Al. They leave out what the glass itself gained, where undoing the defect shows a gain. If the Fe held all the change, its formal valence would be the charge plus 3. An atom's spin or share is that in its Voronoi cell.", "charges_tried": ["+1", "0", "−1", "−2"], "site": "5 of 6", "place_angstrom": [5.78, 2.25, 10.0], "bonds_of_the_Al_that_was_there_in_r2scan": "O at 1.74, O at 1.75, O at 1.75, O at 1.78 Å", "the_host_cells_atoms_by_number_of_bonds_in_r2scan": {"Al": {"4": 24, "5": 18, "6": 2}, "O": {"2": 4, "3": 58, "4": 4}}, "structure_before_relaxing_made_from_the_r2scan_host": {"lattice_angstrom": [[10.76, 0.053, -0.124], [0.053, 10.451, 0.085], [-0.123, 0.085, 10.452]], "positions_angstrom": {"Al1": [5.57, 2.21, 2.63], "Al2": [6.56, 7.58, 10.44], "Al3": [8.26, 2.24, 7.97], "Al4": [1.29, 0.27, 4.81], "Al5": [3.82, 8.8, 1.04], "Al6": [1.55, 2.89, 6.32], "Al7": [9.18, 9.46, 0.87], "Al8": [4.74, 8.93, 8.48], "Al9": [1.46, 7.59, 5.53], "Al10": [5.71, 5.03, 8.74], "Al11": [4.79, 2.95, 6.31], "Al12": [0.52, 2.79, 3.82], "Al13": [7.01, 4.79, 1.19], "Al14": [9.42, 7.19, 7.05], "Al15": [5.37, 8.27, 4.06], "Al16": [2.75, 3.85, 2.06], "Al17": [10.48, 10.25, 8.64], "Al18": [10.44, 5.08, 5.86], "Al19": [2.83, 6.94, 2.74], "Al20": [4.54, 10.47, 5.92], "Al21": [7.46, 10.22, 8.78], "Al22": [10.41, 4.63, 1.31], "Al23": [8.62, 9.51, 6.16], "Al24": [3.4, 6.16, 10.21], "Al25": [3.14, 4.82, 4.74], "Al26": [3.12, 3.59, 9.37], "Al27": [2.93, 1.21, 8.31], "Al28": [8.92, 5.18, 9.27], "Al29": [6.13, 7.31, 6.44], "Al30": [8.54, 0.95, 3.16], "Al31": [6.01, 5.14, 3.85], "Al32": [3.06, 6.56, 7.48], "Al33": [6.32, 10.14, 1.97], "Al34": [1.05, 0.19, 1.58], "Al35": [1.97, 8.87, 8.66], "Al36": [7.49, 4.44, 6.65], "Al37": [0.41, 7.01, 9.93], "Al38": [7.26, 1.35, 5.45], "Al39": [3.32, 0.72, 3.01], "Al40": [8.61, 3.69, 3.66], "Al41": [7.81, 7.52, 2.64], "Al42": [0.09, 2.44, 9.64], "Al43": [0.0, 8.19, 3.4], "O44": [5.49, 1.46, 5.67], "O45": [1.37, 1.04, 3.14], "O46": [6.76, 8.82, 3.2], "O47": [6.01, 1.39, 1.1], "O48": [0.59, 1.65, 5.54], "O49": [2.71, 6.13, 5.79], "O50": [1.42, 7.17, 3.69], "O51": [3.29, 5.27, 3.04], "O52": [8.05, 2.66, 6.27], "O53": [7.42, 4.56, 4.71], "O54": [8.45, 0.11, 4.7], "O55": [7.04, 1.45, 9.08], "O56": [8.14, 3.91, 8.41], "O57": [0.55, 8.76, 9.71], "O58": [2.18, 8.19, 7.05], "O59": [5.66, 6.67, 4.78], "O60": [8.12, 8.06, 0.96], "O61": [2.06, 6.72, 9.09], "O62": [5.58, 8.93, 0.88], "O63": [3.78, 5.03, 8.49], "O64": [10.69, 9.37, 1.88], "O65": [9.83, 6.63, 8.74], "O66": [9.94, 9.14, 7.24], "O67": [5.09, 0.41, 3.1], "O68": [5.96, 3.98, 10.24], "O69": [1.73, 2.61, 9.02], "O70": [7.2, 2.04, 3.66], "O71": [0.63, 9.15, 4.82], "O72": [3.06, 0.19, 4.79], "O73": [4.6, 7.49, 7.51], "O74": [3.69, 2.42, 2.53], "O75": [8.96, 9.92, 9.63], "O76": [0.31, 1.04, 0.32], "O77": [3.44, 9.02, 9.66], "O78": [9.87, 1.58, 8.32], "O79": [6.56, 5.89, 7.41], "O80": [1.49, 0.12, 8.21], "O81": [6.68, 6.2, 2.35], "O82": [2.82, 10.17, 1.64], "O83": [3.09, 4.43, 0.42], "O84": [3.17, 2.38, 6.88], "O85": [5.46, 9.03, 5.64], "O86": [3.96, 8.22, 3.06], "O87": [7.87, 7.94, 6.38], "O88": [8.11, 0.08, 1.75], "O89": [8.69, 4.37, 1.95], "O90": [10.12, 4.03, 10.1], "O91": [0.2, 6.18, 1.0], "O92": [7.58, 5.92, 10.23], "O93": [5.14, 6.53, 10.01], "O94": [4.21, 10.43, 7.67], "O95": [2.98, 7.2, 1.03], "O96": [8.94, 5.47, 6.64], "O97": [10.19, 4.22, 4.36], "O98": [4.72, 4.14, 5.0], "O99": [0.75, 4.2, 7.04], "O100": [7.59, 0.22, 7.0], "O101": [0.03, 6.78, 6.06], "O102": [9.26, 7.51, 3.5], "O103": [5.93, 3.94, 2.46], "O104": [5.82, 3.59, 7.51], "O105": [4.11, 2.1, 9.4], "O106": [0.99, 3.67, 2.22], "O107": [6.44, 8.82, 8.99], "O108": [2.01, 3.51, 4.68], "O109": [9.7, 2.19, 3.15], "Fe110": [5.78, 2.25, 10.0]}}, "gap_in_hse06_ev": 5.31, "gap_in_r2scan_ev": 4.22, "levels": [{"charges": "+1/0", "above_valence_edge_in_hse06_ev": 0.77, "below_conduction_edge_in_hse06_ev": 4.54, "above_valence_edge_in_r2scan_ev": 0.58}, {"charges": "0/−1", "above_valence_edge_in_hse06_ev": 3.9, "below_conduction_edge_in_hse06_ev": 1.42, "above_valence_edge_in_r2scan_ev": 3.35}, {"charges": "−1/−2", "above_valence_edge_in_hse06_ev": 5.77, "below_conduction_edge_in_hse06_ev": -0.45, "above_valence_edge_in_r2scan_ev": 4.66, "notes_on_hse06": ["Here it lies above the conduction edge, so charge −2 is at best metastable."]}], "vertical_levels": [{"from_charge": "+1", "to_charge": "0", "above_valence_edge_in_hse06_ev": 2.53, "below_conduction_edge_in_hse06_ev": 2.79}, {"from_charge": "0", "to_charge": "+1", "above_valence_edge_in_hse06_ev": -0.48, "below_conduction_edge_in_hse06_ev": 5.79, "notes_on_hse06": ["Here it lies within the valence band."]}, {"from_charge": "0", "to_charge": "−1", "above_valence_edge_in_hse06_ev": 5.16, "below_conduction_edge_in_hse06_ev": 0.15}, {"from_charge": "−1", "to_charge": "0", "above_valence_edge_in_hse06_ev": 2.6, "below_conduction_edge_in_hse06_ev": 2.71}, {"from_charge": "−2", "to_charge": "−1", "above_valence_edge_in_hse06_ev": 3.93, "below_conduction_edge_in_hse06_ev": 1.39}], "u_by_charge_in_hse06_ev": {"0": 3.13, "−1": 1.87}, "states_in_hse06": [{"charge": "+1", "unpaired_electrons": 4, "carriers": "on or beside the defect", "lowest_of_the_charges_tried_at_fermi_levels": "below 0.77 eV", "formation_energy_in_r2scan_ev": 4.02, "correction_included_in_hse06_ev": 0.29, "bonds_of_the_added_Fe": "O at 1.74, O at 1.83, O at 1.83, O at 1.88, O at 1.94 Å", "atoms_with_most_spin": [{"atom": "Fe110", "spin": 3.47}, {"atom": "O68", "spin": 0.17, "from_the_added_atom_angstrom": 1.8, "bonds": "Fe at 1.83, Al at 1.84, Al at 1.87 Å"}, {"atom": "O105", "spin": 0.12, "from_the_added_atom_angstrom": 1.9, "bonds": "Al at 1.80, Al at 1.82, Fe at 1.88 Å"}, {"atom": "O55", "spin": 0.11, "from_the_added_atom_angstrom": 1.8, "bonds": "Al at 1.75, Al at 1.80, Fe at 1.83 Å"}], "other_minima": [{"uncorrected_energy_over_this_in_hse06_ev": 0.21, "unpaired_electrons": 6, "carriers": "some trapped elsewhere in the film"}], "unpaired_electrons_tried_in_either_method": [0, 2, 4, 6], "starts": {"HSE06": 2, "r²SCAN": 12}, "largest_force_ev_per_angstrom": 0.03, "relaxed_positions_of_atoms_that_moved_over_0.15_angstrom": {"Al11": [4.79, 2.87, 6.48], "Al36": [7.67, 4.49, 6.53], "O47": [5.99, 1.56, 0.88], "O52": [7.86, 2.68, 6.29], "O67": [5.14, 0.46, 2.9], "O79": [6.42, 5.62, 7.27], "O98": [4.79, 4.12, 5.22], "O104": [5.55, 3.25, 8.04], "O105": [3.87, 2.03, 9.57], "Fe110": [5.71, 2.36, 9.75]}}, {"charge": "0", "unpaired_electrons": 5, "carriers": "on or beside the defect", "lowest_of_the_charges_tried_at_fermi_levels": "above 0.77 eV and below 3.90 eV", "formation_energy_in_r2scan_ev": 4.6, "bonds_of_the_added_Fe": "O at 1.86, O at 1.86, O at 1.88, O at 1.90, O at 2.26 Å", "atoms_with_most_spin": [{"atom": "Fe110", "spin": 4.25}, {"atom": "O68", "spin": 0.18, "from_the_added_atom_angstrom": 1.9, "bonds": "Al at 1.84, Al at 1.84, Fe at 1.86 Å"}, {"atom": "O47", "spin": 0.17, "from_the_added_atom_angstrom": 1.9, "bonds": "Al at 1.79, Fe at 1.88, Al at 1.88 Å"}, {"atom": "O55", "spin": 0.13, "from_the_added_atom_angstrom": 1.9, "bonds": "Al at 1.74, Al at 1.78, Fe at 1.86 Å"}], "unpaired_electrons_tried_in_either_method": [1, 3, 5], "starts": {"HSE06": 1, "r²SCAN": 11}, "largest_force_ev_per_angstrom": 0.021, "relaxed_positions_of_atoms_that_moved_over_0.15_angstrom": {"Al36": [7.62, 4.49, 6.56], "O69": [1.6, 2.68, 8.88], "O79": [6.44, 5.7, 7.28], "O98": [4.76, 4.14, 5.14], "O99": [0.82, 4.31, 6.96], "O104": [5.59, 3.35, 7.88], "O105": [3.85, 2.03, 9.53], "Fe110": [5.7, 2.29, 9.87]}}, {"charge": "−1", "unpaired_electrons": 4, "carriers": "on or beside the defect", "lowest_of_the_charges_tried_at_fermi_levels": "above 3.90 eV", "formation_energy_in_r2scan_ev": 7.95, "correction_included_in_hse06_ev": 0.15, "bonds_of_the_added_Fe": "O at 1.91, O at 1.94, O at 1.95, O at 1.97 Å", "atoms_with_most_spin": [{"atom": "Fe110", "spin": 3.65}], "unpaired_electrons_tried_in_either_method": [0, 2, 4], "starts": {"HSE06": 1, "r²SCAN": 13}, "largest_force_ev_per_angstrom": 0.013, "relaxed_positions_of_atoms_that_moved_over_0.15_angstrom": {"O47": [6.04, 1.29, 1.21], "O55": [7.26, 1.43, 9.12], "O68": [5.9, 4.16, 10.26], "O69": [1.59, 2.74, 8.77], "O99": [0.79, 4.36, 6.94], "O105": [3.83, 2.05, 9.48]}}, {"charge": "−2", "unpaired_electrons": 3, "carriers": "on or beside the defect", "formation_energy_in_r2scan_ev": 12.61, "correction_included_in_hse06_ev": 0.75, "bonds_of_the_added_Fe": "O at 1.88, O at 1.93, O at 1.98, O at 2.14 Å", "atoms_with_most_spin": [{"atom": "Fe110", "spin": 3.4}, {"atom": "Al21", "spin": -0.26, "from_the_added_atom_angstrom": 2.6, "bonds": "O at 1.77, O at 1.83, O at 1.84, O at 1.85 Å"}], "other_minima": [{"uncorrected_energy_over_this_in_hse06_ev": 0.6, "unpaired_electrons": 5, "carriers": "some away from the defect"}], "unpaired_electrons_tried_in_either_method": [1, 3, 5], "starts": {"HSE06": 2, "r²SCAN": 12}, "largest_force_ev_per_angstrom": 0.026, "relaxed_positions_of_atoms_that_moved_over_0.15_angstrom": {"Al3": [8.42, 2.33, 7.96], "Al8": [4.85, 9.09, 8.55], "Al21": [7.33, 10.41, 8.97], "Al23": [8.49, 9.56, 6.3], "O47": [6.05, 1.29, 1.22], "O55": [7.58, 1.65, 9.3], "O56": [8.26, 4.04, 8.28], "O69": [1.65, 2.76, 8.84], "O78": [10.0, 1.59, 8.24], "O94": [4.09, 10.41, 7.58], "O96": [8.88, 5.59, 6.45], "O99": [0.66, 4.29, 6.95], "O100": [7.5, 0.29, 7.1], "O105": [3.89, 2.03, 9.45], "Fe110": [5.79, 1.95, 9.78]}}]}